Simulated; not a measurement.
{"formula": "Nd3MnGaS7", "space_group": "P6_3", "property": "relaxed structure and formation energy", "method": {"name": "r²SCAN", "program": "our DFT code", "known_error": "On compounds of trivalent lanthanides with 4f in the core in our tests, it missed measured volumes by 1.5% and five formation enthalpies by 0.1 eV per atom on average. Its competing phases and elements may have used any of our builds. Put on one zero, their energies agreed within 0.13 meV per atom in nine of ten, but about one magnetic run in fifty ended in another state."}, "notes": ["The hull is built from a list of measured and predicted phases of these elements, in the same method. Most of those were relaxed by a learned potential and then loosely by DFT, which in a few left the potential's cell as it was.", "A label such as S1 counts that element's sites, in the structure's order.", "Our list of phases has no other structure of this formula, so none was compared.", "Nd is calculated as trivalent, with its 4f electrons held in the core, so their moment and levels are left out. Its PAW file is pslibrary's, regenerated with an added f projector that was set by agreement with VASP.", "Holding 4f in the core leaves false steps in formation energy from one lanthanide to the next. The energy above the hull mostly cancels these steps. A frozen 4f shell overstates the lanthanides' contraction. In our r²SCAN tests against measured cells, insulators' volumes were typically 2% too large with Pr or Nd and 1 to 2% too small with Dy to Tm, against 0.5% too large with Y, La or Lu.", "r²SCAN can choose the wrong magnetic order, or give one to a crystal that really has none."], "caution": "Some of these results are doubtful; see the notes after them.", "structure": {"cell": {"a": 10.011, "c": 6.154}, "sites": [["Nd", "6c", 0.1483, 0.3772, 0], ["Mn", "2a", 0, 0, 0.3019], ["Ga", "2b", "1/3", "2/3", 0.4212], ["S", "2b", "1/3", "2/3", 0.7854], ["S", "6c", 0.0963, 0.2375, 0.5658], ["S", "6c", 0.0953, 0.5754, 0.2711]], "relaxed_in": "r²SCAN", "before_relaxation": {"source": "a calculated one from the Materials Project", "space_group": "P6_3", "cell": {"a": 10.081, "c": 6.063}, "sites": [["Nd", "6c", 0.1402, 0.3746, 0], ["Mn", "2a", 0, 0, 0.2753], ["Ga", "2b", "1/3", "2/3", 0.4224], ["S", "2b", "1/3", "2/3", 0.7933], ["S", "6c", 0.0903, 0.2381, 0.537], ["S", "6c", 0.0964, 0.5801, 0.2681]]}}, "values": {"formation_energy_eV_per_atom": -1.877, "energy_above_hull_meV_per_atom": 0, "band_gap_eV": 1.9, "gap_is_direct": false, "least_direct_gap_eV": 2.0, "density_g_per_cm3": 4.86, "volume_Å3_per_atom": 22.26, "magnetic_order_without_4f_moments": "antiferromagnetic", "kind_of_order_is_decided_in_this_method": true, "net_moment_without_4f_moments_μB_per_formula_unit": 0.0, "dimensions_of_bonding": 3, "is_polar": true, "nearest_neighbours_Å": {"Ga–S": 2.24, "Mn–S": 2.53, "Nd–S": 2.84}, "neighbours": {"Nd": "8 S (7 at 2.84 to 3.05 and 1 at 3.69 Å), 1 Mn at 3.51 Å and 1 Ga at 3.63 Å [1 more S at 4.11 Å]", "Mn": "6 S (3 at 2.53 and 3 at 2.63 Å) and 2 Mn at 3.08 Å [MnS₆ octahedron]", "Ga": "4 S (1 at 2.24 and 3 at 2.28 Å) [GaS₄ tetrahedron, angles 105 to 114°]", "S1": "1 Ga at 2.24 Å and 3 Nd at 2.86 Å", "S2": "2 Mn at 2.53 and 2.63 Å and 4 Nd (1 at 2.88, 2 at 2.94 and 1 at 3.69 Å)", "S3": "1 Ga at 2.28 Å and 3 Nd (1 at 2.84, 1 at 2.92 and 1 at 3.05 Å)"}, "lowest_mixture_of_other_formulas": [{"formula": "Nd3GaS6", "space_group": "Cmc2_1", "share_of_atoms": 0.833, "formation_energy_eV_per_atom": -2.013, "structure_is_by_analogy": true}, {"formula": "MnS", "space_group": "F-43m", "share_of_atoms": 0.167, "formation_energy_eV_per_atom": -1.12, "structure_is_from": "the Materials Project"}], "energy_above_that_mixture_meV_per_atom": -13}, "notes_on_the_results": {"notes": ["DFT reaches this structure both by itself and after a learned potential has taken the relaxation's first steps. No distortion of lower symmetry was looked for, except any that an order of spins or orbitals brings, so the crystal may be unstable against one.", "Through its 8 S, Nd shares faces with 2 Nd and 2 Mn, edges with 4 Nd and 1 Ga, and corners with 6 Nd, 2 Mn and 2 Ga. Through its 6 S, Mn shares faces with 6 Nd and 2 Mn, and corners with 6 Nd. Through its 4 S, Ga shares edges with 3 Nd, and corners with 6 Nd.", "The formation energy is relative to double hcp Nd, antiferromagnetic δ-Mn (lower in r²SCAN than its usual form), α-Ga and orthorhombic S₈.", "The MnS in the mixture lies 45 meV per atom below its usual form, which is in space group Fm-3m (COD 9008675).", "The band gap is indirect, from A to a point near k = (0.32, 0.3, 0.43). The least direct gap lies at a point near k = (0.3, 0.07, 0.44). Here k is in the reciprocal axes of the conventional cell.", "Without a U, the gap in r²SCAN of a compound with moments on an open d shell can be several times too narrow."]}, "run_times": {"relaxation_and_ground_state": ["The learned potential PET-OMat, first guess at the structure, which DFT may not use (24 atoms): 12 s on 4 vCPUs (AMD EPYC).", "Our DFT code, r²SCAN single point, 3 runs (24 atoms, 36 k-points, spin-polarised): from 35 s (light settings) to 45 s on 4 vCPUs (AMD EPYC), summing to 2.0 min.", "Our DFT code, r²SCAN single point, 8 runs (spin-polarised): from 14 s (24 atoms, 36 k-points, light settings) to 77 s (48 atoms, 32 k-points, light settings) on 16 vCPUs (AMD EPYC), summing to 5.2 min.", "Our DFT code, r²SCAN relaxation, 3 runs (24 atoms, spin-polarised): from 19 s (16 k-points, 5 steps) to 32 s (36 k-points, 6 steps) on 16 vCPUs (AMD EPYC), summing to 78 s.", "Our DFT code, r²SCAN single point with band energies, 4 runs (24 atoms, 96 k-points, spin-polarised): from 30 s (bands at 1 k-point) to 80 s (bands at 65 k-points) on 16 vCPUs (AMD EPYC), summing to 3.8 min.", "Together these used 2.9 vCPU-hours."]}}